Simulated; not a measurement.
{"formula": "VNi9Ge2", "space_group": "P4/mmm", "property": "plasma frequency and Fermi velocity", "method": {"name": "r²SCAN", "program": "The DFT code and BoltzTraP2 26.3.1", "known_error": "In our tests on 28 metals, its plasma frequencies missed the measured ones by 13% in the median and were mostly too high, most of all in the magnets Fe and FeSn, at 1.7 and 2.6 times the measured."}, "notes": ["BoltzTraP2 interpolated the bands from 164 irreducible k-points. The sums over the Fermi surface are at 300 K, without spin–orbit coupling. The plasma frequency is Drude's, unscreened. All electrons are taken to have one mean free path λ, which isn't calculated. Correlations that make electrons heavier are left out."], "values": {"plasma_frequency_eV": 2.0, "rms_fermi_velocity_1e5_m_per_s": 1.99, "resistivity_times_mean_free_path_1e-16_ohm_m2": 26.5, "lowest_plasma_frequency_eV": 1.32, "highest_plasma_frequency_eV": 2.26, "resistivity_times_mean_free_path_along_best_axis_1e-16_ohm_m2": 21.4, "resistivity_times_mean_free_path_along_worst_axis_1e-16_ohm_m2": 50.5}, "structure": {"cell": {"a": 3.528, "c": 10.573}, "sites": [["V", "1a", 0, 0, 0], ["Ni", "1c", 0.5, 0.5, 0], ["Ni", "2e", 0, 0.5, 0.5], ["Ni", "2h", 0.5, 0.5, 0.3319], ["Ni", "4i", 0, 0.5, 0.1625], ["Ge", "2g", 0, 0, 0.3346]], "relaxed_in": "r²SCAN", "starting_structure": "a calculated one from the Alexandria database"}, "ground_state": {"method": "r²SCAN", "program": "dft", "energy_above_hull_meV_per_atom": 3, "magnetic_order": "none"}, "notes_on_the_results": {"notes": ["The plasma frequency is 2.26 eV in the ab plane and 1.32 along c, with a root mean square of 2.00. On their own k-mesh, these sums have 0.42 states per eV and atom at the Fermi level.", "The resistivity times λ is 21.4 × 10⁻¹⁶ Ω m² in the ab plane and 50.5 along c, with a harmonic mean of 26.5."]}, "run_times": {"this_property": ["r²SCAN single point with band energies (12 atoms, 324 k-points, bands at 72 k-points): 22 s on 4 vCPUs (AMD EPYC).", "r²SCAN single point with band energies, 2 runs (12 atoms, 324 k-points): 7 s (bands at 164 k-points) and 21 s (bands at 320 k-points) on 16 vCPUs (AMD EPYC).", "BoltzTraP2, band interpolation and Boltzmann transport, 2 runs (12 atoms, 12 bands): 5 s (72 irreducible k-points) and 5 s (164 irreducible k-points) on 4 vCPUs (AMD EPYC).", "Together these used 9.6 vCPU-minutes."]}}